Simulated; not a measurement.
{"defect": "a vacancy of O", "place": "1.3 Å into the amorphous HfO₂ from interface 1, amorphous La₂O₃ under amorphous HfO₂", "stack": "amorphous La₂O₃ on amorphous HfO₂", "series": ["the O vacancy in a stack of amorphous La₂O₃ on amorphous HfO₂, by its depth at interface 1, amorphous La₂O₃ under amorphous HfO₂"], "model": "The clean cell has 210 atoms and is 11.0 × 11.0 Å in the plane. It repeats 13 Å of amorphous La₂O₃ and 12 Å of amorphous HfO₂, with no vacuum. The periodic stack has 13 Å of amorphous La₂O₃ and 12 Å of amorphous HfO₂, with two abrupt interfaces and no hydrogen. Both glasses were melted and quenched together, with walls to keep their cations from mixing, on the learned potential NEP89, and then annealed on the learned potential PET-MAD, while a restraint kept the layers from polarising along the normal. This one was chosen from 8 that r²SCAN relaxed, by their energies, gaps, built-in fields and odd coordinations. r²SCAN aged it by keeping whichever of 280 local disturbances lowered it, and relaxed its atoms and its period at a fixed area. It is one model of many possible local structures.", "method": "Plane-wave PAW DFT in our DFT code, with waves that fade out about a cutoff of 510 eV and end at 561, the one k-point (¼, ¼, ¼) and 0.01 eV of Gaussian smearing. The meta-GGA r²SCAN and the screened hybrid HSE06 each relaxed all the atoms, at a fixed lattice. The learned potential PET-MAD, which knows no charge, relaxed 40 starts near this site and proposed 8 forms. Rough neutral single points, and then the relaxed states' orbitals, suggested which charges could be stable with the Fermi level between about -0.7 and 5.0 eV on HSE06's scale below. No charge past ±4 was tried, nor past ±2 in a cell that differs from the clean one only by an O atom or an added H. r²SCAN relaxed the likeliest forms, and some that were built by rule, with the charge +2, +1, 0, −1 or −2. In each charge that it held, it also relaxed any new form among the lowest two that another learned potential found from those forms and 32 or more distortions. That search had two rounds, whose starts and forms are counted together, repeats included. The second had more and other distortions, and handed up to twice as many forms to r²SCAN. HSE06 relaxed the lowest of them and further starts, with the charge +2, +1, 0, −1 or −2. Each charge's lowest state was then solved again, in every functional, with a free spin and a search for lower electronic states. A charge counts only if it stays at the defect. Its periodic images are removed by this study's own solution of Komsa and Pasquarello's model, with a Gaussian charge and a fitted dipole between layers of calculated permittivity, lined up at the far atoms. As a check, HSE06 relaxed each state again in a cell of twice the area, without that search. A layer's band edges are calculated apart, in the same functional on a k-mesh, and lined up by the potential at its inner atoms. They are the bulk material's, and lack a thin layer's confinement, though a monolayer's are those of the lone sheet. A crystal's have r²SCAN's shift from spin–orbit coupling, which nothing else has, and a glass's lie in the tails of its bands. No energy has vibrations or temperature.", "known_errors": "Against 10 measured levels of dangling bonds at Si and SiC under SiO₂, HSE06 was 0.58 eV off on average (28% of the gap). That failed our check, as it did no better between like cases than predicting no change. On Si its +1/0 levels were on average 0.31 eV too low (28%), and its 0/−1 levels 0.13 eV too high (12%). On SiC those of a C adatom over a second-layer C, which may not be the measured centre, were 2.01 eV too high (62%). Against 46 measured levels of main-group defects in bulk crystals, placed in the middle of such stacks' channels, HSE06 gave a value for 43, and was 0.13 eV off on average (7% of the gap). That missed our marks, but beat predicting no change between like cases. Against 24 measured levels of transition metals placed likewise, HSE06 was 0.18 eV off on average (13% of the gap). That passed our check. Against 9 measured levels in insulators, which are less surely assigned, HSE06 gave a value for 7, and was 0.54 eV off on average (8% of the insulator's calculated gap), mostly too low. That missed our marks, but beat predicting no change between like cases. Against 36 measured valence offsets at insulators, HSE06 was 0.73 eV off on average (36% of their size), mostly too low. That missed our marks, but beat predicting no change between like cases. HSE06's isotropic hyperfine couplings were a median of 22% from 9 measured ones. That missed our marks, but beat predicting no change between like cases. A 4×4 k-mesh moved r²SCAN's formation energies of seven defects by up to 0.03 eV (about 1%) in a stack on Si that is 12 Å wide, and a Si vacancy's by 0.18 eV (about 5%) in one of 11 Å. The search for forms had one round unless the method says two, and it can miss a lower one, above all in a glass. After one round, a harder search put some charge over 0.1 eV lower in r²SCAN in 18 of 70 random defects, by 0.55 eV on average (19% of those formation energies) and up to 1.3. After two, a third round did so in 8 of 50 others, by 0.47 eV on average (23% of those formation energies) and up to 1.0. A state with fewer than two unpaired electrons had our DFT code's light search for lower electronic states, and its standard one lowered none of 180 such states. In 139 defects, VASP's r²SCAN levels on the same structures differed by 0.02 eV on average (0.8% of the first layer's HSE06 gap).", "notes": ["In HSE06's charge +2 every held start rebonded, so that the defect left the site at which it was made, or spread into the glass. A level to a charge that stayed includes that rearrangement, which needn't be undone when the carrier returns.", "In r²SCAN charge +1 lies 0.78 eV lower, by its relaxation alone, once the defect has moved to a site nearby, which isn't counted here.", "In charge −2 the atoms ended in different forms in HSE06 and r²SCAN, so part of their difference is one of structure.", "In HSE06's charge +1 the stack has rebonded well beyond the defect, and an atom over 5 Å away has moved by over 1 Å. Its energy and levels include that rearrangement.", "In HSE06's charge −2 the atoms that have moved or rebonded reach nearly or right across the cell, so that form may need its own periodic images. ", "No vacancy was annealed. An ionic glass can close up around an ionised one, so charge +2 may reach lower forms, which would raise its levels. In two bulk cells of amorphous IGZO, anneals gained 0.5 to 0.9 eV, though much of that may have been the glass's own ageing.", "A level within about 1 eV of an edge of amorphous HfO₂ may be that of a carrier which the glass traps by itself, beside the defect."], "conventions": "Edges, levels and orbitals count from each functional's own valence edge of amorphous La₂O₃, where that layer comes nearest to the defect. A formation energy has the Fermi level there, and exchanges atoms with O₂ molecules. Atoms keep their numbers in the clean stack. The near atoms' places count from the defect's centre, with z across the layers. Each is at its periodic image nearest that, so a bond may cross the cell's edge. An IAO charge is an atom's charge in our DFT code's intrinsic atomic orbitals. A distortion includes any shift of whole layers against each other, which so small a cell can exaggerate.", "the_site_in_the_clean_stack_in_HSE06": {"atoms": [{"atom": "O42", "bonds_angstrom": ["Hf 2.165", "Hf 2.182", "Hf 2.289", "La 2.710"], "bond_angles_degrees": [87.4, 87.5, 101.2, 111.3, 112.0, 153.9], "iao_charge": -0.83}], "distances_between_its_neighbours_angstrom": [3.39, 3.4, 3.45, 3.6, 3.68, 4.87]}, "band_edges_eV": {"HSE06": {"amorphous La₂O₃": {"valence": 0.0, "conduction": 4.72}, "amorphous HfO₂": {"valence": -0.68, "conduction": 4.87}}, "HISS": {"amorphous La₂O₃": {"valence": 0.0, "conduction": 5.35}, "amorphous HfO₂": {"valence": -0.84, "conduction": 5.52}}, "TASK": {"amorphous La₂O₃": {"valence": 0.0, "conduction": 4.85}, "amorphous HfO₂": {"valence": -0.67, "conduction": 4.64}}, "r²SCAN": {"amorphous La₂O₃": {"valence": 0.0, "conduction": 3.73}, "amorphous HfO₂": {"valence": -0.56, "conduction": 3.88}}}, "lowest held charges as the Fermi level rises through the gap of amorphous La₂O₃": {"HSE06": ["+2", "0", "−2"], "HISS": ["+2", "0", "−1", "−2"], "TASK": ["+2", "0", "−2"], "r²SCAN": ["+2", "0", "−1", "−2"]}, "charge_transition_levels": [{"charges": "+2/+1", "eV": {"HSE06": 4.38, "HISS": 4.91, "TASK": 4.69, "r²SCAN": 3.76}, "against amorphous La₂O₃": {"in the gap": ["HSE06", "HISS", "TASK"], "over the conduction edge": ["r²SCAN"]}, "in_HSE06": {"both_charges_can_be_the_lowest": false, "mass_weighted_distortion_angstrom_root_u": 23.1, "note": "The two charges differ in their bonds, so the distortion and any relaxation energy include that rebonding, which may have a barrier.", "from the edges of amorphous La₂O₃, eV": {"over_valence": 4.38, "under_conduction": 0.34}, "from the edges of amorphous HfO₂, eV": {"over_valence": 5.06, "under_conduction": 0.49}, "at the fixed atoms of charge +1": {"vertical_level_eV": 1.96}, "eV in a cell of twice the area": 4.42}}, {"charges": "+2/0", "eV": {"HSE06": 3.9, "HISS": 4.42, "TASK": 3.69, "r²SCAN": 3.25}, "against amorphous La₂O₃": {"in the gap": ["HSE06", "HISS", "TASK", "r²SCAN"]}, "in_HSE06": {"both_charges_can_be_the_lowest": true, "mass_weighted_distortion_angstrom_root_u": 18.8, "note": "The two charges differ in their bonds, so the distortion and any relaxation energy include that rebonding, which may have a barrier.", "from the edges of amorphous La₂O₃, eV": {"over_valence": 3.9, "under_conduction": 0.83}, "from the edges of amorphous HfO₂, eV": {"over_valence": 4.58, "under_conduction": 0.98}, "eV in a cell of twice the area": 3.92}}, {"charges": "+1/0", "eV": {"HSE06": 3.41, "HISS": 3.94, "TASK": 2.7, "r²SCAN": 2.75}, "against amorphous La₂O₃": {"in the gap": ["HSE06", "HISS", "TASK", "r²SCAN"]}, "in_HSE06": {"both_charges_can_be_the_lowest": false, "mass_weighted_distortion_angstrom_root_u": 13.3, "note": "The two charges differ in their bonds, so the distortion and any relaxation energy include that rebonding, which may have a barrier.", "note_on_the_distortion": "Its largest move is O47's, about 6 Å from the defect, and may be a rearrangement of the stack's own. The atoms within 5 Å of the defect give 7.6 Å√u.", "from the edges of amorphous La₂O₃, eV": {"over_valence": 3.41, "under_conduction": 1.31}, "from the edges of amorphous HfO₂, eV": {"over_valence": 4.09, "under_conduction": 1.46}, "at the fixed atoms of charge +1": {"vertical_level_eV": 4.39, "relaxation_energy_eV": 0.98}, "at the fixed atoms of charge 0": {"vertical_level_eV": 2.26, "relaxation_energy_eV": 1.15}, "eV in a cell of twice the area": 3.42}}, {"charges": "0/−1", "eV": {"HSE06": 4.2, "HISS": 4.74, "TASK": 3.75, "r²SCAN": 3.47}, "against amorphous La₂O₃": {"in the gap": ["HSE06", "HISS", "TASK", "r²SCAN"]}, "in_HSE06": {"both_charges_can_be_the_lowest": false, "mass_weighted_distortion_angstrom_root_u": 3.7, "from the edges of amorphous La₂O₃, eV": {"over_valence": 4.2, "under_conduction": 0.53}, "from the edges of amorphous HfO₂, eV": {"over_valence": 4.88, "under_conduction": 0.68}, "at the fixed atoms of charge 0": {"vertical_level_eV": 4.95, "relaxation_energy_eV": 0.75}, "at the fixed atoms of charge −1": {"vertical_level_eV": 3.36, "relaxation_energy_eV": 0.84}, "eV in a cell of twice the area": 4.21}}, {"charges": "0/−2", "eV": {"HSE06": 4.17, "HISS": 4.77, "TASK": 3.73, "r²SCAN": 3.5}, "against amorphous La₂O₃": {"in the gap": ["HSE06", "HISS", "TASK", "r²SCAN"]}, "in_HSE06": {"both_charges_can_be_the_lowest": true, "mass_weighted_distortion_angstrom_root_u": 19.9, "note": "The two charges differ in their bonds, so the distortion and any relaxation energy include that rebonding, which may have a barrier.", "from the edges of amorphous La₂O₃, eV": {"over_valence": 4.17, "under_conduction": 0.56}, "from the edges of amorphous HfO₂, eV": {"over_valence": 4.85, "under_conduction": 0.71}}}, {"charges": "−1/−2", "eV": {"HSE06": 4.14, "HISS": 4.8, "TASK": 3.71, "r²SCAN": 3.53}, "against amorphous La₂O₃": {"in the gap": ["HSE06", "HISS", "TASK", "r²SCAN"]}, "in_HSE06": {"both_charges_can_be_the_lowest": false, "mass_weighted_distortion_angstrom_root_u": 19.4, "note": "The two charges differ in their bonds, so the distortion and any relaxation energy include that rebonding, which may have a barrier.", "from the edges of amorphous La₂O₃, eV": {"over_valence": 4.14, "under_conduction": 0.59}, "from the edges of amorphous HfO₂, eV": {"over_valence": 4.82, "under_conduction": 0.74}, "at the fixed atoms of charge −1": {"vertical_level_eV": 5.06}, "at the fixed atoms of charge −2": {"vertical_level_eV": 3.34, "relaxation_energy_eV": 0.8}}}], "U = E(q+1) + E(q−1) − 2E(q), in eV, by q": {"0": {"HSE06": 0.79, "HISS": 0.8, "TASK": 1.05, "r²SCAN": 0.72}, "−1": {"HSE06": -0.06, "HISS": 0.05, "TASK": -0.04, "r²SCAN": 0.06}}, "charge_states": [{"charge": "+2", "formation_energy_eV": {"HSE06": -1.37, "HISS": -2.04, "r²SCAN": 0.22}, "in_HSE06": {"net_spin_moment_mu_B": 0, "atoms": [{"atom": "Hf97", "bonds_angstrom": {"O160": 1.991, "O88": 2.084, "O200": 2.117, "O167": 2.124, "O162": 2.221, "O134": 2.24, "O157": 2.594}, "iao_charge": 1.54, "iao_charge_in_the_clean_stack": 1.55}, {"atom": "Hf92", "bonds_angstrom": {"O62": 1.945, "O135": 2.112, "O194": 2.113, "O134": 2.13, "O179": 2.186, "O200": 2.224}, "iao_charge": 1.5, "iao_charge_in_the_clean_stack": 1.51}, {"atom": "Hf114", "bonds_angstrom": {"O206": 1.995, "O158": 2.038, "O58": 2.139, "O157": 2.143, "O194": 2.144, "O200": 2.202}, "iao_charge": 1.53, "iao_charge_in_the_clean_stack": 1.52}, {"atom": "La22", "bonds_angstrom": {"O61": 2.264, "O80": 2.35, "O62": 2.398, "O88": 2.56, "O85": 2.571, "O200": 2.669, "O131": 2.753, "O134": 2.952}, "iao_charge": 1.06, "iao_charge_in_the_clean_stack": 1.0}, {"atom": "La15", "bonds_angstrom": {"O77": 2.252, "O75": 2.336, "O56": 2.343, "O193": 2.405, "O62": 2.816}, "iao_charge": 1.09, "iao_charge_in_the_clean_stack": 1.11}, {"atom": "O200", "bonds_angstrom": {"Hf97": 2.117, "Hf114": 2.202, "Hf92": 2.224, "La22": 2.669}, "bond_angles_degrees": [85.1, 91.3, 100.5, 101.4, 116.2, 149.6], "iao_charge": -0.81, "iao_charge_in_the_clean_stack": -0.73}, {"atom": "La17", "bonds_angstrom": {"O43": 2.342, "O64": 2.354, "O58": 2.386, "O193": 2.421, "O75": 2.498}, "iao_charge": 1.13, "iao_charge_in_the_clean_stack": 1.12}, {"atom": "O62", "bonds_angstrom": {"Hf92": 1.945, "La22": 2.398, "La15": 2.816}, "bond_angles_degrees": [88.2, 99.4, 167.3], "iao_charge": -0.74, "iao_charge_in_the_clean_stack": -0.64}], "distances_across_the_defect_angstrom": {"Hf92–La22": 3.32, "Hf97–Hf92": 3.34, "Hf92–Hf114": 3.42, "Hf97–La22": 3.44, "Hf97–Hf114": 3.67, "Hf114–La22": 4.7}, "new_bonds_angstrom": {"La15–O62": 2.82, "La22–O62": 2.4, "La26–O64": 2.58, "La35–O206": 3.02, "Hf97–O200": 2.12, "Hf114–O200": 2.2}, "broken_bonds_angstrom": {"La15–O200": 5.02, "La17–O62": 3.59, "La26–O62": 3.54, "La28–O64": 4.06, "La35–O62": 4.78}, "largest_move_of_a_host_atom_angstrom": {"within 5 Å": 2.99, "beyond": 0.91}, "localised_orbitals": [{"eV": 4.7, "spin": "both", "filling": 0.0, "share_on_the_near_atoms": 0.42, "largest_shares": {"Hf97": 0.1, "Hf92": 0.09, "Hf95": 0.04, "O200": 0.03}}], "included_correction_for_periodic_images_eV": 0.15, "near_atoms_angstrom": {"O200": [0.07, -0.09, 0.08], "Hf92": [-1.9, 0.92, -0.12], "Hf114": [1.44, 1.62, 0.01], "Hf97": [-0.17, -1.02, 1.97], "O194": [-0.52, 2.46, 0.25], "O134": [-2.24, -0.73, 1.19], "O157": [1.09, 1.24, 2.09], "La22": [-1.12, -2.15, -1.14], "O62": [-2.02, -0.03, -1.81], "O88": [0.41, -2.68, 0.85], "O58": [1.0, 2.34, -1.95], "O158": [3.12, 0.92, -0.91], "O61": [0.96, -2.77, -1.8], "O162": [-1.06, 0.51, 3.3], "O179": [-2.45, 1.97, 1.72], "La16": [2.49, -1.02, -2.39], "Hf106": [-0.6, 2.58, 2.68], "O193": [0.37, -0.36, -3.74], "O160": [0.99, -0.95, 3.59], "O167": [-1.31, -2.62, 2.78], "O206": [2.21, 3.42, 0.44], "O135": [-3.69, 1.96, -0.53], "O85": [-3.57, -2.58, -0.5], "La17": [-0.07, 2.0, -4.06], "O131": [-2.01, -4.05, 0.63], "La15": [-1.85, -0.91, -4.48], "O80": [-1.94, -3.95, -2.41], "O64": [-1.32, 3.85, -3.29], "O75": [-2.43, 1.35, -4.57], "O43": [1.51, 3.6, -4.72], "O77": [-0.75, -1.11, -6.44], "O56": [-4.0, -1.68, -5.03]}}, "change of HSE06's formation energy in a cell of twice the area, eV": -0.05}, {"charge": "+1", "formation_energy_eV": {"HSE06": 3.01, "HISS": 2.87, "r²SCAN": 3.98}, "in_HSE06": {"net_spin_moment_mu_B": 1, "atoms": [{"atom": "Hf97", "bonds_angstrom": {"O160": 2.018, "O88": 2.023, "O157": 2.153, "O134": 2.153, "O167": 2.182, "O162": 2.221}, "iao_charge": 1.43, "iao_charge_in_the_clean_stack": 1.55}, {"atom": "Hf92", "bonds_angstrom": {"O62": 1.941, "O200": 1.946, "O135": 2.065, "O194": 2.222, "O179": 2.278}, "iao_charge": 1.41, "iao_charge_in_the_clean_stack": 1.51}, {"atom": "Hf114", "bonds_angstrom": {"O206": 1.957, "O158": 2.039, "O58": 2.083, "O157": 2.115, "O194": 2.12}, "iao_charge": 1.43, "iao_charge_in_the_clean_stack": 1.52}, {"atom": "La22", "bonds_angstrom": {"O200": 2.233, "O61": 2.317, "O80": 2.322, "O88": 2.526, "O85": 2.535, "O131": 2.652, "O134": 2.847}, "iao_charge": 0.9, "iao_charge_in_the_clean_stack": 1.0}, {"atom": "La13", "bonds_angstrom": {"O204": 2.285, "O37": 2.388, "O76": 2.455, "O69": 2.461, "O38": 2.516, "O44": 2.708}, "iao_charge": 1.08, "iao_charge_in_the_clean_stack": 1.11}, {"atom": "O41", "bonds_angstrom": {"La25": 2.387, "La6": 2.509, "La31": 2.535, "La27": 2.599}, "bond_angles_degrees": [87.4, 99.3, 99.7, 105.9, 112.9, 148.8], "iao_charge": -0.77, "iao_charge_in_the_clean_stack": -0.76}, {"atom": "La14", "bonds_angstrom": {"O181": 2.289, "O79": 2.366, "O57": 2.368, "O76": 2.418, "O197": 2.454}, "iao_charge": 1.11, "iao_charge_in_the_clean_stack": 1.14}, {"atom": "O47", "bonds_angstrom": {"La2": 2.316, "La21": 2.352, "La26": 2.558, "La4": 2.781}, "bond_angles_degrees": [91.0, 91.1, 96.5, 100.8, 118.4, 145.4], "iao_charge": -0.74, "iao_charge_in_the_clean_stack": -0.78}], "distances_across_the_defect_angstrom": {"Hf97–La22": 3.43, "Hf92–La22": 3.56, "Hf92–Hf114": 3.65, "Hf97–Hf114": 3.86, "Hf97–Hf92": 3.9, "Hf114–La22": 4.93}, "new_bonds_angstrom": {"La26–O47": 2.56, "La27–O41": 2.6}, "broken_bonds_angstrom": {"La13–O41": 3.95, "La14–O47": 4.18, "La18–O37": 3.41, "Hf106–O157": 2.98}, "largest_move_of_a_host_atom_angstrom": {"within 5 Å": 0.62, "beyond": 1.03}, "hirshfeld_spins": {"Hf97": 0.18, "Hf92": 0.17, "Hf114": 0.16, "La22": 0.14}, "hyperfine_couplings_MHz": [{"atom": "La22", "isotope": "La-139", "isotropic": 84.5, "principal_values": [69.1, 71.0, 113.6]}, {"atom": "Hf92", "isotope": "Hf-177", "isotropic": 67.7, "principal_values": [59.3, 61.2, 82.6]}, {"atom": "Hf97", "isotope": "Hf-177", "isotropic": 50.4, "principal_values": [42.9, 45.8, 62.5]}, {"atom": "Hf114", "isotope": "Hf-177", "isotropic": 38.0, "principal_values": [30.5, 31.3, 52.2]}], "localised_orbitals": [{"eV": 2.36, "spin": "up", "filling": 1.0, "share_on_the_near_atoms": 0.89, "largest_shares": {"Hf92": 0.14, "Hf97": 0.13, "Hf114": 0.13, "O157": 0.08}}, {"eV": 4.14, "spin": "down", "filling": 0.0, "share_on_the_near_atoms": 0.84, "largest_shares": {"Hf97": 0.14, "Hf114": 0.13, "Hf92": 0.12, "La22": 0.08}}, {"eV": 4.84, "spin": "up", "filling": 0.0, "share_on_the_near_atoms": 0.54, "largest_shares": {"Hf97": 0.1, "Hf114": 0.08, "Hf92": 0.08, "La16": 0.05}}], "included_correction_for_periodic_images_eV": 0.03, "near_atoms_angstrom": {"O157": [1.23, 0.61, 1.79], "Hf97": [-0.13, -1.04, 2.08], "Hf92": [-1.91, 1.26, -0.51], "Hf114": [1.67, 1.69, 0.03], "O194": [-0.27, 2.4, 0.47], "La22": [-1.2, -2.2, -0.97], "O200": [-2.06, -0.27, -1.71], "O134": [-2.17, -0.92, 1.39], "O88": [0.45, -2.58, 0.9], "O58": [1.21, 2.39, -1.88], "O61": [0.91, -2.74, -1.75], "O162": [-1.01, 0.61, 3.27], "O158": [3.23, 0.85, -0.98], "O179": [-2.46, 1.98, 1.58], "O62": [-1.58, 2.43, -2.03], "La16": [2.49, -1.11, -2.41], "Hf106": [-0.74, 2.67, 2.65], "O160": [0.97, -0.99, 3.77], "O167": [-1.14, -2.74, 3.0], "O206": [2.41, 3.44, 0.5], "O135": [-3.86, 1.95, -0.54], "O85": [-3.63, -2.65, -0.4], "O131": [-1.99, -4.02, 0.79], "O80": [-2.03, -3.89, -2.33], "La26": [-3.8, 2.98, -3.02], "La21": [-2.08, -5.09, -4.4], "O47": [-3.28, 4.09, -5.27], "La2": [-3.2, 2.23, -6.66], "O38": [4.28, -1.35, -6.34], "O204": [1.9, -2.44, -7.62], "La4": [5.01, 4.42, -5.79], "O69": [2.9, -5.47, -6.46], "La13": [3.92, -3.52, -7.56], "O37": [-5.4, -4.34, -6.09], "O181": [-2.5, -3.26, -8.37], "O79": [-4.01, 3.53, -8.61], "O44": [5.06, -1.66, -9.16], "La14": [-3.33, -5.26, -9.11], "La25": [1.99, -2.0, -10.89], "O76": [5.29, -4.81, -9.13], "O197": [-1.76, 4.63, -10.63], "La31": [0.72, 5.3, -10.52], "O41": [2.68, -4.26, -11.24], "O57": [-3.45, -4.04, -11.14], "La27": [2.23, -5.08, 11.19], "La6": [5.16, -3.91, -11.36]}}, "change of HSE06's formation energy in a cell of twice the area, eV": -0.02, "higher_forms_without_the_electronic_search": {"r²SCAN": [{"eV_higher": 0.11, "net_spin_moment_mu_B": 1, "broken_bonds_angstrom": {"Hf106–O157": 3.01}}]}}, {"charge": "0", "formation_energy_eV": {"HSE06": 6.42, "HISS": 6.81, "r²SCAN": 6.72}, "in_HSE06": {"net_spin_moment_mu_B": 0, "atoms": [{"atom": "Hf97", "bonds_angstrom": {"O160": 2.018, "O88": 2.068, "O134": 2.153, "O162": 2.214, "O167": 2.234, "O157": 2.359}, "iao_charge": 1.32, "iao_charge_in_the_clean_stack": 1.55}, {"atom": "Hf92", "bonds_angstrom": {"O62": 1.942, "O200": 1.967, "O135": 2.14, "O179": 2.262, "O194": 2.263, "O134": 2.83}, "iao_charge": 1.32, "iao_charge_in_the_clean_stack": 1.51}, {"atom": "Hf114", "bonds_angstrom": {"O206": 1.986, "O158": 2.04, "O58": 2.086, "O194": 2.102, "O157": 2.183}, "iao_charge": 1.36, "iao_charge_in_the_clean_stack": 1.52}, {"atom": "La22", "bonds_angstrom": {"O200": 2.254, "O61": 2.305, "O80": 2.352, "O85": 2.542, "O88": 2.562, "O131": 2.643, "O134": 2.849}, "iao_charge": 0.84, "iao_charge_in_the_clean_stack": 1.0}], "distances_across_the_defect_angstrom": {"Hf97–La22": 3.4, "Hf92–La22": 3.45, "Hf92–Hf114": 3.51, "Hf97–Hf92": 3.7, "Hf97–Hf114": 3.76, "Hf114–La22": 4.9}, "largest_move_of_a_host_atom_angstrom": {"within 5 Å": 0.09, "beyond": 0.12}, "localised_orbitals": [{"eV": 2.6, "spin": "both", "filling": 1.0, "share_on_the_near_atoms": 0.88, "largest_shares": {"Hf97": 0.2, "Hf92": 0.17, "Hf114": 0.16, "La22": 0.07}}, {"eV": 4.74, "spin": "both", "filling": 0.0, "share_on_the_near_atoms": 0.73, "largest_shares": {"Hf97": 0.22, "Hf92": 0.1, "Hf114": 0.06, "O157": 0.05}}, {"eV": 5.21, "spin": "both", "filling": 0.0, "share_on_the_near_atoms": 0.42, "largest_shares": {"Hf114": 0.11, "Hf97": 0.07, "Hf92": 0.06, "O58": 0.03}}], "included_correction_for_periodic_images_eV": 0.0, "near_atoms_angstrom": {"Hf97": [-0.16, -0.96, 1.99], "Hf92": [-1.86, 1.16, -0.52], "Hf114": [1.58, 1.71, -0.01], "O157": [1.08, 1.04, 2.01], "O194": [-0.31, 2.55, 0.39], "La22": [-1.22, -2.19, -1.0], "O134": [-2.22, -0.93, 1.35], "O88": [0.42, -2.63, 0.92], "O200": [-2.17, -0.31, -1.79], "O61": [0.89, -2.75, -1.74], "O58": [1.24, 2.5, -1.91], "O179": [-2.41, 1.89, 1.55], "O158": [3.19, 0.88, -0.94], "O62": [-1.54, 2.36, -2.02], "La16": [2.42, -1.02, -2.35], "O162": [-1.05, 0.56, 3.33], "Hf106": [-0.62, 2.54, 2.52], "O160": [0.97, -0.94, 3.66], "O167": [-1.18, -2.7, 2.96], "O206": [2.44, 3.42, 0.51], "O135": [-3.86, 1.91, -0.54], "O85": [-3.65, -2.67, -0.43], "O131": [-1.99, -4.04, 0.73], "O80": [-2.04, -3.91, -2.37]}}, "change of HSE06's formation energy in a cell of twice the area, eV": 0.0}, {"charge": "−1", "formation_energy_eV": {"HSE06": 10.62, "HISS": 11.56, "r²SCAN": 10.19}, "in_HSE06": {"net_spin_moment_mu_B": 1, "atoms": [{"atom": "Hf97", "bonds_angstrom": {"O160": 2.024, "O88": 2.116, "O134": 2.212, "O162": 2.276, "O167": 2.397, "O157": 2.458}, "iao_charge": 1.09, "iao_charge_in_the_clean_stack": 1.55}, {"atom": "Hf92", "bonds_angstrom": {"O62": 1.97, "O200": 1.979, "O135": 2.162, "O194": 2.259, "O179": 2.259, "O134": 2.736}, "iao_charge": 1.29, "iao_charge_in_the_clean_stack": 1.51}, {"atom": "Hf114", "bonds_angstrom": {"O206": 2.008, "O158": 2.063, "O58": 2.114, "O194": 2.124, "O157": 2.17}, "iao_charge": 1.32, "iao_charge_in_the_clean_stack": 1.52}, {"atom": "La22", "bonds_angstrom": {"O200": 2.247, "O61": 2.31, "O80": 2.342, "O88": 2.518, "O85": 2.542, "O131": 2.651, "O134": 2.862}, "iao_charge": 0.84, "iao_charge_in_the_clean_stack": 1.0}], "distances_across_the_defect_angstrom": {"Hf97–La22": 3.37, "Hf92–La22": 3.44, "Hf92–Hf114": 3.51, "Hf97–Hf92": 3.54, "Hf97–Hf114": 3.6, "Hf114–La22": 4.9}, "largest_move_of_a_host_atom_angstrom": {"within 5 Å": 0.17, "beyond": 0.16}, "hirshfeld_spins": {"Hf97": 0.44, "Hf92": 0.09, "Hf114": 0.08}, "hyperfine_couplings_MHz": [{"atom": "Hf97", "isotope": "Hf-177", "isotropic": 23.9, "principal_values": [4.3, 28.5, 39.0]}, {"atom": "Hf114", "isotope": "Hf-177", "isotropic": 16.8, "principal_values": [12.0, 15.5, 23.0]}, {"atom": "La22", "isotope": "La-139", "isotropic": -16.6, "principal_values": [-21.7, -14.8, -13.4]}, {"atom": "O157", "isotope": "O-17", "isotropic": -8.0, "principal_values": [-14.4, -5.6, -4.0]}], "localised_orbitals": [{"eV": 2.46, "spin": "up", "filling": 1.0, "share_on_the_near_atoms": 0.89, "largest_shares": {"Hf97": 0.24, "Hf114": 0.17, "Hf92": 0.16, "La22": 0.06}}, {"eV": 2.72, "spin": "down", "filling": 1.0, "share_on_the_near_atoms": 0.89, "largest_shares": {"Hf97": 0.2, "Hf114": 0.19, "Hf92": 0.17, "La22": 0.07}}, {"eV": 3.63, "spin": "up", "filling": 1.0, "share_on_the_near_atoms": 0.83, "largest_shares": {"Hf97": 0.35, "Hf92": 0.08, "Hf114": 0.07, "O157": 0.07}}, {"eV": 4.93, "spin": "down", "filling": 0.0, "share_on_the_near_atoms": 0.52, "largest_shares": {"Hf97": 0.14, "Hf92": 0.07, "Hf104": 0.07, "Hf114": 0.07}}, {"eV": 5.08, "spin": "up", "filling": 0.0, "share_on_the_near_atoms": 0.4, "largest_shares": {"Hf97": 0.07, "Hf92": 0.07, "Hf114": 0.06, "O157": 0.02}}, {"eV": 5.33, "spin": "down", "filling": 0.0, "share_on_the_near_atoms": 0.39, "largest_shares": {"Hf114": 0.11, "Hf92": 0.07, "Hf97": 0.05, "O58": 0.03}}], "included_correction_for_periodic_images_eV": 0.04, "near_atoms_angstrom": {"Hf97": [-0.13, -0.89, 1.89], "Hf92": [-1.83, 1.13, -0.47], "Hf114": [1.59, 1.67, 0.03], "O194": [-0.3, 2.57, 0.36], "O157": [1.09, 1.24, 2.09], "La22": [-1.21, -2.21, -1.02], "O134": [-2.26, -0.91, 1.3], "O200": [-2.14, -0.31, -1.79], "O88": [0.35, -2.69, 0.89], "O58": [1.24, 2.47, -1.9], "O61": [0.9, -2.77, -1.76], "O62": [-1.52, 2.33, -2.0], "O179": [-2.43, 1.92, 1.56], "La16": [2.42, -1.01, -2.3], "O158": [3.23, 0.94, -0.99], "O162": [-1.06, 0.6, 3.34], "Hf106": [-0.61, 2.52, 2.47], "O160": [0.95, -0.9, 3.6], "O167": [-1.28, -2.72, 2.92], "O206": [2.46, 3.42, 0.52], "O135": [-3.85, 1.9, -0.52], "O85": [-3.65, -2.67, -0.45], "O131": [-2.02, -4.08, 0.68], "O80": [-2.06, -3.9, -2.41]}}, "change of HSE06's formation energy in a cell of twice the area, eV": 0.01, "higher_forms_without_the_electronic_search": {"HSE06": [{"eV_higher": 0.07, "net_spin_moment_mu_B": 1, "new_bonds_angstrom": {"La26–O64": 2.68, "La35–O80": 3.01, "Hf108–O194": 2.35, "Hf128–O206": 2.4}, "broken_bonds_angstrom": {"La28–O64": 3.8, "Hf92–O194": 3.62, "Hf108–O208": 2.95}}], "r²SCAN": [{"eV_higher": 0.08, "net_spin_moment_mu_B": 1, "new_bonds_angstrom": {"La26–O64": 2.67, "La35–O80": 3.0, "Hf108–O194": 2.36, "Hf128–O206": 2.41}, "broken_bonds_angstrom": {"La28–O64": 3.79, "Hf92–O194": 3.61, "Hf108–O208": 2.96}}]}}, {"charge": "−2", "formation_energy_eV": {"HSE06": 14.76, "HISS": 16.35, "r²SCAN": 13.72}, "in_HSE06": {"net_spin_moment_mu_B": 0, "atoms": [{"atom": "Hf97", "bonds_angstrom": {"O160": 2.103, "O88": 2.165, "O157": 2.174, "O134": 2.193, "O162": 2.205}, "iao_charge": 1.1, "iao_charge_in_the_clean_stack": 1.55}, {"atom": "Hf92", "bonds_angstrom": {"O62": 1.979, "O200": 2.015, "O135": 2.077, "O134": 2.243, "O179": 2.249}, "iao_charge": 1.18, "iao_charge_in_the_clean_stack": 1.51}, {"atom": "Hf114", "bonds_angstrom": {"O194": 2.041, "O158": 2.105, "O58": 2.18, "O62": 2.214, "O157": 2.306, "O206": 2.373}, "iao_charge": 1.15, "iao_charge_in_the_clean_stack": 1.52}, {"atom": "La22", "bonds_angstrom": {"O61": 2.299, "O200": 2.304, "O80": 2.368, "O88": 2.468, "O85": 2.568, "O131": 2.57, "O134": 2.863}, "iao_charge": 0.82, "iao_charge_in_the_clean_stack": 1.0}, {"atom": "La26", "bonds_angstrom": {"O135": 2.357, "O81": 2.375, "O40": 2.446, "O64": 2.592, "O65": 2.626, "O75": 2.634, "O190": 2.657}, "iao_charge": 1.12, "iao_charge_in_the_clean_stack": 1.14}, {"atom": "O62", "bonds_angstrom": {"Hf92": 1.979, "Hf114": 2.214, "La35": 2.523, "La17": 2.581}, "bond_angles_degrees": [87.0, 89.3, 99.1, 102.7, 132.1, 135.5], "iao_charge": -0.69, "iao_charge_in_the_clean_stack": -0.64}, {"atom": "La28", "bonds_angstrom": {"O49": 2.337, "O71": 2.397, "O166": 2.429, "O69": 2.552, "O87": 2.559, "O43": 2.669}, "iao_charge": 1.16, "iao_charge_in_the_clean_stack": 1.21}, {"atom": "O64", "bonds_angstrom": {"La21": 2.262, "La17": 2.337, "La35": 2.504, "La26": 2.592}, "bond_angles_degrees": [93.1, 97.4, 99.9, 103.9, 115.5, 141.6], "iao_charge": -0.68, "iao_charge_in_the_clean_stack": -0.69}], "distances_across_the_defect_angstrom": {"Hf92–Hf114": 3.2, "Hf97–Hf92": 3.22, "Hf97–Hf114": 3.27, "Hf92–La22": 3.32, "Hf97–La22": 3.41, "Hf114–La22": 4.58}, "new_bonds_angstrom": {"La26–O64": 2.59, "La35–O80": 3.07, "O62–Hf114": 2.21, "Hf108–O194": 2.22, "Hf128–O206": 2.16}, "broken_bonds_angstrom": {"La26–O62": 3.34, "La28–O64": 3.93, "Hf92–O194": 3.6, "Hf97–O167": 2.84, "Hf106–O172": 3.03, "Hf108–O208": 3.1, "Hf128–O135": 2.91}, "largest_move_of_a_host_atom_angstrom": {"within 5 Å": 0.99, "beyond": 0.82}, "localised_orbitals": [{"eV": 2.47, "spin": "both", "filling": 1.0, "share_on_the_near_atoms": 0.89, "largest_shares": {"Hf97": 0.22, "Hf114": 0.21, "Hf92": 0.17, "O157": 0.05}}, {"eV": 3.63, "spin": "both", "filling": 1.0, "share_on_the_near_atoms": 0.9, "largest_shares": {"Hf97": 0.19, "Hf114": 0.16, "Hf106": 0.11, "Hf92": 0.09}}], "included_correction_for_periodic_images_eV": 0.13, "near_atoms_angstrom": {"Hf97": [-0.04, -0.65, 1.74], "Hf114": [1.06, 1.65, -0.3], "Hf92": [-2.03, 0.83, -0.32], "O157": [1.26, 1.08, 1.92], "O62": [-0.86, 2.06, -1.34], "O134": [-2.16, -0.81, 1.2], "O88": [0.38, -2.59, 0.88], "La22": [-1.15, -2.29, -1.04], "O200": [-2.23, -0.44, -1.88], "O158": [2.84, 0.82, -1.05], "O194": [0.38, 3.31, 0.68], "O61": [0.95, -2.82, -1.8], "Hf106": [-0.54, 2.5, 2.36], "O162": [-0.96, 0.62, 3.3], "O179": [-2.44, 1.99, 1.56], "La16": [2.43, -1.05, -2.35], "O58": [1.31, 2.86, -2.09], "O160": [0.99, -0.91, 3.56], "O206": [2.88, 3.07, 0.26], "O135": [-3.69, 2.02, -0.67], "La17": [-0.16, 2.13, -3.82], "O85": [-3.63, -2.65, -0.47], "O131": [-2.0, -4.07, 0.62], "La35": [-0.34, 4.53, -1.25], "O80": [-1.94, -4.1, -2.35], "O190": [-2.7, 4.46, -0.85], "O75": [-2.47, 1.37, -4.5], "O64": [-1.42, 4.06, -3.46], "La26": [-3.7, 2.99, -2.82], "O49": [2.88, -2.77, -4.21], "O87": [2.06, -5.18, -1.71], "O65": [4.89, 2.81, -1.8], "O43": [1.43, 3.59, -4.85], "O71": [-0.27, -4.15, -5.2], "La28": [1.81, -4.85, -4.23], "La21": [-2.25, -5.13, -4.54], "O81": [-4.11, 5.32, -3.01], "O40": [-5.31, 2.57, -4.61], "O166": [3.98, 5.15, -3.81], "O69": [2.86, -5.32, -6.5]}}, "higher_forms_without_the_electronic_search": {"HSE06": [{"eV_higher": 0.04, "net_spin_moment_mu_B": 0, "new_bonds_angstrom": {"La26–O64": 2.7, "Hf108–O194": 2.27, "Hf128–O206": 2.34}, "broken_bonds_angstrom": {"La28–O64": 3.75, "Hf92–O194": 3.6, "Hf97–O167": 2.84, "Hf106–O172": 3.06, "Hf108–O208": 3.07}}], "r²SCAN": [{"eV_higher": 0.25, "net_spin_moment_mu_B": 0}, {"eV_higher": 0.52, "net_spin_moment_mu_B": 0, "new_bonds_angstrom": {"La26–O64": 2.64, "Hf108–O194": 2.5, "Hf128–O206": 2.56}, "broken_bonds_angstrom": {"La28–O64": 3.8, "Hf92–O194": 3.43, "Hf106–O157": 3.69, "Hf108–O208": 3.31}}]}}], "to_add_to_HSE06's_formation_energies_eV": {"with O from amorphous HfO₂ that is in equilibrium with the element Hf": -5.2}, "agreement_of_the_functionals": {"formation_energies_of_one_sign": "4 of 5"}, "run_times": ["r²SCAN relaxation in our DFT code (210 atoms): 86 s on 16 vCPUs (AMD EPYC).", "search of the defect's forms with the learned potential PET-MAD, 2 runs (209 atoms): 201 to 207 s each on 16 vCPUs (AMD EPYC, Intel Xeon).", "r²SCAN single point with a search for lower states in our DFT code (210 atoms): 409 s on 16 vCPUs (AMD EPYC).", "r²SCAN rough single points on the proposed forms in our DFT code, 2 runs (209 atoms): 271 to 642 s each on 16 vCPUs (Intel Xeon, Intel Xeon 6975P-C).", "r²SCAN relaxation in our DFT code, 19 runs (209 to 210 atoms): 14 to 39 s each on one H100.", "relaxations with a learned potential, and not DFT, 10 runs (209 atoms): 8 to 27 s each on one shared H100.", "r²SCAN single point with a search for lower states in our DFT code, 5 runs (209 atoms): 17 to 34 s each on one H100.", "HSE06 relaxation in our DFT code, 2 runs (210 to 420 atoms): 26 to 34 s each on one H200.", "HSE06 single point with a search for lower states in our DFT code (210 atoms): 53 s on one H200.", "HSE06 relaxation in our DFT code, 13 runs (209 to 419 atoms): 23 to 166 s each on one H100.", "HSE06 single point with a search for lower states in our DFT code, 13 runs (209 atoms): 51 to 270 s each on one H100.", "HISS single point with a search for lower states in our DFT code, 5 runs (209 atoms): 67 to 93 s each on one H100.", "HISS single point with a search for lower states in our DFT code (210 atoms): 81 s on one H200.", "TASK single point with a search for lower states in our DFT code, 5 runs (209 atoms): 18 to 33 s each on one H100.", "TASK single point with a search for lower states in our DFT code (210 atoms): 364 s on 16 vCPUs (AMD EPYC)."]}